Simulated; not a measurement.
{"formula": "Y3Ag2Si4", "space_group": "C2/m", "property": "electric field gradients and quadrupole couplings", "method": {"name": "r²SCAN", "program": "dft", "known_error": "In our tests on 74 crystals, 83 quadrupole couplings of various elements lay typically 10% from the measured ones, and within 25% four times in five, though small ones can be far off."}, "notes": ["The gradients are for atoms at rest. Vzz is the tensor's principal value of largest size. A site's number counts its element's sites in the structure's order."], "caution": "Some of these results are doubtful; see the notes after them.", "structure": {"cell": {"a": 10.744, "b": 4.228, "c": 8.22, "beta": 103.51}, "sites": [["Y", "2a", 0, 0, 0], ["Y", "4i", 0.339, 0, 0.3264], ["Ag", "4i", 0.3838, 0, 0.7181], ["Si", "4i", 0.0577, 0, 0.3951], ["Si", "4i", 0.279, 0, 0.9508]], "relaxed_in": "r²SCAN", "starting_structure": "a calculated one from the Alexandria database"}, "values": {"sites": {"Y1": {"Vzz_1e21_V_per_m2": 0.61, "asymmetry": 0.85}, "Y2": {"Vzz_1e21_V_per_m2": 1.1, "asymmetry": 0.29}, "Ag": {"Vzz_1e21_V_per_m2": 12.1, "asymmetry": 0.04, "Vzz_axis": "at 86° to its shortest bond (to Si)"}, "Si1": {"Vzz_1e21_V_per_m2": 1.53, "asymmetry": 0.4}, "Si2": {"Vzz_1e21_V_per_m2": 3.22, "asymmetry": 0.32}}}, "ground_state": {"method": "r²SCAN", "program": "dft", "energy_above_hull_meV_per_atom": 4, "magnetic_order": "none"}, "notes_on_the_results": {"notes": ["By Löwdin's projections, Ag's d orbitals hold 9.69 electrons, and dxy + dx²−y² − (dxz + dyz)/2 − dz² is −0.07, with z along the axis of Vzz. These counts move charge from anions to cations, so they compare only between sites with like neighbours, and to about 0.03 electron. A positive imbalance makes Vzz more positive, but uneven p orbitals, which aren't counted, often outweigh it.", "At Y1, Y2, Si1 and Si2, a coarser mesh of k-points may change the gradient by up to a quarter, or by 0.04 × 10²¹ V/m² where it is small.", "Where the asymmetry is near 1, Vzz's sign and axis say little."]}, "run_times": {"this_property": ["r²SCAN single point with electric field gradients, 2 runs (9 atoms): 15 s (1,176 k-points) and 31 s (2,400 k-points) on 16 vCPUs (AMD EPYC).", "r²SCAN single point (9 atoms, 480 k-points): 11 s on 16 vCPUs (AMD EPYC).", "Together these used 15 vCPU-minutes."]}}